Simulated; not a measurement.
{"formula": "RbCaFe4As4", "space_group": "P4/mmm", "property": "surface energy and work function", "of": {"face": "(1 0 1)", "termination": "half a plane of RbCa, with Fe at 0.86 Å beneath it as cut"}, "method": {"name": "r²SCAN on a slab", "program": "dft"}, "notes": ["The cut leaves half of one plane on each side, and a face that ends in a whole plane can have very different values.", "The cut breaks 7.3 Ca–As (3.16 to 3.24 Å), 7.3 Fe–As (2.41 to 2.44 Å), 7.3 Fe–Fe (2.72 to 2.81 Å) and 7.3 Rb–As (3.53 to 3.60 Å) bonds per nm², for the two new faces together.", "The slab is bare and stoichiometric. A learned potential (PET-OMat) chose its cut and starting positions, from which r²SCAN relaxed it.", "The remaining notes are on the crystal's structure and ground state.", "r²SCAN puts the magnetic metals Cr, Fe and Co too low in energy beside many of their compounds, so one that has been made can seem unstable, most of all where that element is among its competing phases.", "In square sheets of Fe in tetrahedra, r²SCAN gives moments that are too large, and often a gap. Real crystals with such sheets are mostly metals, with smaller moments or, as in FeSe and LiFeAs, no magnetic order.", "r²SCAN can give a metal moments that are too large, or that the real one lacks, and can choose the wrong order."], "caution": "Some of these results are doubtful; see the notes after them.", "structure": {"cell": {"a": 3.911, "c": 13.468}, "sites": [["Rb", "1a", 0, 0, 0], ["Ca", "1d", 0.5, 0.5, 0.5], ["Fe", "4i", 0, 0.5, 0.272], ["As", "2g", 0, 0, 0.3804], ["As", "2h", 0.5, 0.5, 0.1669]], "relaxed_in": "r²SCAN", "starting_structure": "a calculated one from the Materials Project", "slab": {"atoms": 60, "thickness_A": 11.3, "surface_cell": {"a": 7.82, "b": 14.52, "gamma": 74.9}}}, "values": {"surface_energy_J_per_m2": null, "work_function_eV": null}, "ground_state": {"method": "r²SCAN", "program": "dft", "energy_above_hull_meV_per_atom": 25, "magnetic_order": "antiferromagnetic"}, "notes_on_the_results": {"notes": ["More than 3.5 Å below the face, neighbouring atoms move 0.9 Å against each other as the slab relaxes, so it may no longer be a piece of this crystal. So its figures are unreliable, and none is given as a value.", "The remaining notes are on the crystal's structure and ground state.", "In its magnetic order, a distortion strains the crystal by up to 1.7%, which is averaged out in the structure that is given."], "on_the_method": {"known_error": "None applies, since it gives no value."}}, "run_times": {"this_property": ["The learned potential PET-OMat, first guess at the structure, which DFT may not use (20 atoms): 6 s on 4 vCPUs (AMD EPYC).", "The learned potential PET-OMat, screening and relaxations of candidate slabs, 3 runs (at most 96 atoms): from 53 s (1 face) to 1.9 min (8 faces) on 16 vCPUs, summing to 3.8 min.", "r²SCAN relaxation in a fixed cell, 4 runs (spin-polarised, cell with vacuum): from 91 s (20 atoms, 49 k-points, 4 steps) to 32 min (60 atoms, 15 k-points, 12 steps) on 16 vCPUs (Intel Xeon), summing to 45 min.", "r²SCAN single point, 7 runs (spin-polarised): from 52 s (20 atoms, 500 k-points) to 12 min (60 atoms, 28 k-points, cell with vacuum) on 16 vCPUs (Intel Xeon), summing to 31 min.", "Together these used 21 vCPU-hours.", "These runs were for 4 cuts of its faces together."]}}